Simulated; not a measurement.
{"formula": "AsI3", "space_group": "R-3", "property": "relaxed structure and ground state", "method": {"name": "rVV10", "program": "VASP 6.6.1", "in_general": "The crystal is relaxed with density functional theory in VASP, a plane-wave PAW code, using rVV10, a nonlocal van der Waals functional, with spin. DFT starts from a learned potential's guess (PET-MAD or PET-OMat) where that lies near the starting structure, and from the starting structure too where the guess goes far. A few collinear magnetic orders are tried wherever a moment survives, and the relaxation keeps the starting symmetry unless such an order lowers it. All this is at 0 K, for perfectly ordered crystals, without zero-point energy, spin–orbit coupling or a Hubbard U. VASP gives the energies, forces and stresses, and our own optimiser moves the atoms and the cell, with the stress corrected for the finite cutoff.", "caveats": ["Spin–orbit coupling, which is left out, may narrow this gap. In our tests on 207 iodides, pooled over methods from PBE and r²SCAN to hybrids and G₀W₀, it took 0.2 eV off the gap in the median, and up to 0.5."]}, "values": {"volume_Å3_per_atom": 37.92, "density_g_per_cm3": 4.99, "formation_energy_eV_per_atom": -0.186, "band_gap_eV": 1.86, "least_direct_gap_eV": 1.89, "magnetic_order": "none"}, "structure": {"cell": {"a": 7.221, "c": 20.156}, "sites": [["As", "6c", 0, 0, 0.1754], ["I", "18f", 0.0045, 0.3291, 0.7482]], "relaxed_in": "rVV10", "starting_structure": "a measured one from the Crystallography Open Database", "before_relaxation": {"space_group": "R-3", "cell": {"a": 7.208, "c": 21.436}, "sites": [["As", "6c", 0, 0, 0.1985], ["I", "18f", 0, 0.3182, 0.7489]]}}, "measured": ["Measured at an unlisted temperature: a = 7.208 Å and c = 21.436 Å (Trotter, Zeitschrift für Kristallographie 121, 81, 1965; COD 9008097). The relaxed volume is 5.6% smaller. In the measured cell, the relaxed fractional coordinates put every atom within 0.50 Å of its measured place."], "notes_on_the_results": {"notes": ["Relaxed AsI₃: space group R-3, 8 atoms in the primitive cell, 37.92 Å³ per atom, 4.99 g/cm³", "Neighbours: As has 6 I (3 at 2.82 and 3 at 3.06 Å) [AsI₆ octahedron, angles 86 to 93°]. I has 2 As at 2.82 and 3.06 Å (91° apart).", "The strongest bonds, judged by their lengths, form layers, and the shortest contact between those is I–I at 4.07 Å.", "DFT ends in this structure from a learned potential's guess, which lay near the starting structure.", "Formation energy: −0.186 eV per atom, from grey As (space group R-3m) and solid I₂ (space group Cmce).", "Magnetism: no moments survive from a start with parallel spins.", "Band gap (rVV10): 1.86 eV, indirect, from a point near k = (0.29, −0.23, 0.23) to a point near k = (0.28, −0.14, 0.29). At their nearest, the two edges' k-points lie 0.09 Å⁻¹ apart. The least direct gap is 1.89 eV, at a point near k = (0.28, −0.13, 0.36). Spin–orbit coupling, which is left out, may narrow this gap. In our tests on 207 iodides, pooled over methods from PBE and r²SCAN to hybrids and G₀W₀, it took 0.2 eV off the gap in the median, and up to 0.5. Here k is in the reciprocal axes of the conventional cell."]}, "run_times": {"this_calculation": ["VASP, rVV10 single point (8 atoms, 16 k-points, spin-polarised, light settings): 29 s on 16 vCPUs (Intel Xeon).", "The learned potential PET-OMat, finite-difference Hessian to precondition DFT's relaxation, 3 runs (8 atoms): 12 to 13 s each on 4 vCPUs (AMD EPYC), summing to 38 s.", "VASP, rVV10 relaxation, 3 runs (8 atoms): from 67 s (16 k-points, 3 steps) to 4.1 min (16 k-points, 10 steps) on 16 vCPUs (AMD EPYC), summing to 7.3 min.", "VASP, rVV10 single point with band energies (8 atoms, 50 k-points, bands at 249 k-points): 2.8 min on 16 vCPUs (AMD EPYC).", "Together these used 2.9 vCPU-hours."]}}